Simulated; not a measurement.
{"formula": "SrMnGe2", "space_group": "P2_1/m", "property": "Bader charges", "method": {"name": "r²SCAN, with Bader's analysis of the density", "program": "our DFT code", "known_error": "In our tests on over 100 crystals, our DFT code's and VASP's mean charges of an element differed by 0.01 e in the median, and by about 0.3 e at most, in perchlorates, where our DFT code's match a calculation with all the electrons."}, "notes": ["Sites are numbered by element in the order of the structure's list, and are given only where an element's atoms differ by 0.05 e or more.", "A Bader charge is not an oxidation state: in a salt it's usually smaller, and in an alloy it also counts how the atoms share the space.", "Our own script averages the atoms' charges, and gives any maximum of the density on a bond between two like atoms of a non-metal or metalloid to those atoms.", "Electrons between the atoms, as in an electride, count as an atom's unless the density has a maximum there.", "The remaining notes are on the crystal's structure and ground state.", "r²SCAN can give a metal moments that are too large, or that the real one lacks, and can choose the wrong order."], "caution": "The crystal's structure or ground state is in some doubt; see the notes after the results.", "values": {"mean_charges_e": {"Sr": 1.38, "Mn": 0.46, "Ge": -0.92}, "charges_of_unlike_sites_e": {"Ge1": -0.95, "Ge2": -0.88}, "mean_basin_volumes_Å3": {"Sr": 19.6, "Mn": 15.6, "Ge": 27.1}}, "structure": {"cell": {"a": 4.72, "b": 4.258, "c": 9.118, "beta": 102.98}, "sites": [["Sr", "2e", 0.0903, 0.25, 0.2031], ["Mn", "2e", 0.3477, 0.25, 0.6324], ["Ge", "2e", 0.4614, 0.25, 0.9193], ["Ge", "2e", 0.7897, 0.25, 0.5127]], "relaxed_in": "r²SCAN", "starting_structure": "a calculated one from the Alexandria database"}, "ground_state": {"method": "r²SCAN", "program": "our DFT code", "energy_above_hull_meV_per_atom": 84, "magnetic_order": "antiferromagnetic"}, "notes_on_the_results": {"notes": ["The remaining notes are on the crystal's structure and ground state.", "The crystal's relaxation began in space group Cmcm with 8 atoms in the primitive cell, and didn't keep that symmetry.", "Against the structure on which the magnetic orders were first compared, the lowest one's relaxation strains the crystal by up to 3.1% and shifts atoms by up to 0.16 Å."]}, "run_times": {"this_property": ["Our DFT code, r²SCAN single point with Bader charges (16 atoms, 288 k-points, spin-polarised): 48 s on 16 vCPUs (AMD EPYC)."]}}